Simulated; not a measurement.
{"formula": "Zr2Au6Al", "space_group": "C2/m", "property": "plasma frequency and Fermi velocity", "method": {"name": "r²SCAN", "program": "The DFT code and BoltzTraP2 26.3.1", "known_error": "In our tests on 28 metals, its plasma frequencies missed the measured ones by 13% in the median and were mostly too high, most of all in the magnets Fe and FeSn, at 1.7 and 2.6 times the measured."}, "notes": ["BoltzTraP2 interpolated the bands from 412 irreducible k-points. The sums over the Fermi surface are at 300 K, without spin–orbit coupling. The plasma frequency is Drude's, unscreened. All electrons are taken to have one mean free path λ, which isn't calculated. Correlations that make electrons heavier are left out."], "structure": {"cell": {"a": 4.996, "b": 15.192, "c": 4.944, "beta": 119.42}, "sites": [["Zr", "4g", 0, 0.1629, 0], ["Au", "4i", 0.3313, 0, 0.1706], ["Au", "8j", 0.1695, 0.3363, 0.3343], ["Al", "2c", 0, 0, 0.5]], "relaxed_in": "r²SCAN", "starting_structure": "a calculated one from the Alexandria database"}, "values": {"plasma_frequency_eV": 3.58, "rms_fermi_velocity_1e5_m_per_s": 5.83, "resistivity_times_mean_free_path_1e-16_ohm_m2": 23.6, "lowest_plasma_frequency_eV": 3.1, "highest_plasma_frequency_eV": 4.11, "resistivity_times_mean_free_path_along_best_axis_1e-16_ohm_m2": 17.5, "resistivity_times_mean_free_path_along_worst_axis_1e-16_ohm_m2": 31.4}, "ground_state": {"method": "r²SCAN", "program": "dft", "energy_above_hull_meV_per_atom": 35, "magnetic_order": "none"}, "notes_on_the_results": {"notes": ["The plasma frequency is 4.11 eV at 6° from a, 3.47 along b and 3.10 at 6° from the normal to the ab plane, with a root mean square of 3.58. On their own k-mesh, these sums have 0.26 states per eV and atom at the Fermi level.", "The resistivity times λ is 17.5 × 10⁻¹⁶ Ω m² at 8° from a, 26.2 along b and 31.4 at 8° from the normal to the ab plane, with a harmonic mean of 23.6."]}, "run_times": {"this_property": ["r²SCAN single point with band energies, 3 runs (9 atoms, 320 k-points): from 10 s (bands at 154 k-points) to 22 s (bands at 320 k-points) on 16 vCPUs (AMD EPYC), summing to 48 s.", "BoltzTraP2, band interpolation and Boltzmann transport, 2 runs (9 atoms, 4 bands): 5 s (154 irreducible k-points) and 6 s (412 irreducible k-points) on 4 vCPUs (AMD EPYC).", "Together these used 14 vCPU-minutes."]}}